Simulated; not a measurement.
{"material": "amorphous Zn₀.₆Y₀.₄O₁.₂ on monolayer WS₂", "family": "amorphous insulators on monolayer channels", "design": {"channel": "WS2", "host": "Zn", "guest": "Y", "share": 0.4, "nitrogen": 0}, "what": "one periodic stack of amorphous Zn₀.₆Y₀.₄O₁.₂ and monolayer WS₂, with two interfaces", "formula": "W12Y24Zn36H8O76S24", "method": "A stack is periodic, with one perfect trigonal prismatic sheet of 12 formula units between the two faces of a film of the insulator. The film was melted and quenched alone by the learned potential PET-MAD, with every mass set to 25 u, and four hydrogens on each face, which extra anions balance (two H₂O in an oxide). Restraints kept it within 21 Å, the anions apart, and each hydrogen on an anion near its face. That potential, with D3's dispersion, laid the sheet on the film and set the stack's height. Then r²SCAN+rVV10 relaxed its atoms for up to about eight steps at Γ, and r²SCAN at one other k-point lined up the sheet and the film's middle by the potentials at their atoms. The insulator's edges are medians over 6 cells of the glass alone, which PET-MAD quenched and r²SCAN relaxed. They are from PBE0 with 1/ε∞ of exact exchange, in one snapshot of PET-MAD's zero-point and 300 K vibrations. The sheet is cut from the 2H crystal, as r²SCAN+rVV10 relaxes that. Its edges are the free sheet's in HSE06, each moved as spin–orbit coupling moves r²SCAN's. The code is our DFT code, but for the crystal, the spin–orbit shifts and the glass's ε∞, which are VASP's.", "check_against_measurements": {"summary": "This method failed its check, against 20 barriers for holes by photoemission on MoS₂ and WS₂ of one or more layers. A change of insulator was 1.31 eV off (root mean square), where 0.5 was allowed and predicting no change gives 1.28. The values were 1.0 eV off, and the worst, one each of TiO₂ and ZnO, 2.5 eV. Three changes of channel on silica were 0.95 eV off, against 0.57. Six conduction edges by internal photoemission were from 0.4 eV too low to 1.4 eV too high. These figures are from before hydrogen was tethered to the anions in the melt. The channel's gap, which the barrier for electrons subtracts, is unchecked, as are the density, the permittivity and the bonds.", "properties": {}}, "caveats": ["The barriers rest on the dipoles of the film's faces, which the potential and the assumed amount of hydrogen set, and the standard errors leave that out. The potential feels no long-range field, and nothing keeps a film unpolarised. So a stack's barriers are for the film's middle, between faces whose own can differ by 2 eV. An insulator that is grown on a sheet may meet it quite differently, and its screening of the sheet's gap isn't included.", "A stack has a gap if r²SCAN gives it over 0.3 eV at its one k-point. The others are averaged in, and the mean is unsound if they are the majority.", "By our own rule, a cell is partly crystallised if its cations' strongest Bragg peak is over half a perfect crystal's. Glassy ones have 0.15 to 0.4 of it, and some lie between.", "The hybrid's gaps of these glasses can miss those of real films by about 2 eV either way. Silica's is 9.9 eV against a measured 8.9 (Afanas'ev and Stesmans, 2000).", "The quick quench leaves defects in some films, such as molecules of water, or silicon with under four anions."], "this_stack": {"electron_barrier_ev": 1.303, "hole_barrier_ev": 0.804, "r2scan_gap_at_one_k_point_ev": 1.717}, "mean_of_all_stacks": {"electron_barrier_ev": 1.341, "hole_barrier_ev": 0.764, "percent_with_a_gap": 100.0}, "partly_crystallised": false, "strongest_bragg_peak_of_the_cations": 0.167, "closest_pair_across_without_hydrogen": {"atoms": "S–O", "angstrom": 2.87}, "hydrogens_on_no_anion": 0, "oxygens_with_two_or_more_hydrogens": 0, "quench_ps": 15.0, "structure_from_learned_potential": {"lattice_angstrom": [[10.97, 0.0, 0.0], [-5.485, 9.5, 0.0], [0.0, 0.0, 25.716]], "sites_fractional": [["W", 0.1563, 0.65, 0.0574], ["S", 0.8225, 0.3175, 0.9971], ["S", 0.8223, 0.3158, 0.1186], ["W", 0.3222, 0.9833, 0.0577], ["S", 0.9889, 0.6495, 0.9977], ["S", 0.9907, 0.6515, 0.1188], ["W", 0.1545, 0.1495, 0.0579], ["S", 0.8231, 0.8173, 0.9963], ["S", 0.8216, 0.8175, 0.1179], ["W", 0.3211, 0.4826, 0.0564], ["S", 0.9894, 0.1506, 0.9965], ["S", 0.9879, 0.1498, 0.1184], ["W", 0.4887, 0.8165, 0.0561], ["S", 0.1548, 0.4833, 0.996], ["S", 0.1572, 0.4841, 0.118], ["W", 0.489, 0.3172, 0.0584], ["S", 0.1563, 0.9841, 0.9966], ["S", 0.1559, 0.9837, 0.1185], ["W", 0.6566, 0.6506, 0.057], ["S", 0.3206, 0.3144, 0.9974], ["S", 0.3219, 0.318, 0.1183], ["W", 0.8228, 0.9842, 0.057], ["S", 0.489, 0.649, 0.9953], ["S", 0.4883, 0.6483, 0.1158], ["W", 0.6559, 0.1506, 0.0572], ["S", 0.322, 0.8173, 0.9962], ["S", 0.3232, 0.8166, 0.1177], ["W", 0.8236, 0.4836, 0.0586], ["S", 0.4886, 0.1519, 0.9974], ["S", 0.4895, 0.1503, 0.1185], ["W", 0.9894, 0.8171, 0.0577], ["S", 0.6583, 0.4835, 0.9983], ["S", 0.6559, 0.4851, 0.1189], ["W", 0.9894, 0.317, 0.0575], ["S", 0.6565, 0.9848, 0.9958], ["S", 0.6542, 0.9826, 0.117], ["Zn", 0.2826, 0.6511, 0.8419], ["Y", 0.8157, 0.1423, 0.3146], ["Zn", 0.2837, 0.1351, 0.7725], ["Zn", 0.3821, 0.0472, 0.4673], ["Zn", 0.0463, 0.4398, 0.6494], ["O", 0.6409, 0.8963, 0.2971], ["Zn", 0.211, 0.9171, 0.5458], ["Zn", 0.1917, 0.1441, 0.5794], ["O", 0.4884, 0.3956, 0.8999], ["O", 0.6632, 0.4461, 0.3731], ["O", 0.8756, 0.0906, 0.6848], ["Zn", 0.6187, 0.818, 0.8022], ["O", 0.347, 0.9138, 0.589], ["O", 0.8423, 0.371, 0.3067], ["O", 0.531, 0.3273, 0.2752], ["O", 0.7408, 0.7994, 0.4792], ["O", 0.8683, 0.0832, 0.3968], ["O", 0.778, 0.5229, 0.7914], ["O", 0.4531, 0.5937, 0.6514], ["O", 0.9624, 0.8692, 0.7811], ["Zn", 0.0607, 0.7799, 0.4607], ["Y", 0.7671, 0.6168, 0.5178], ["Y", 0.9899, 0.6871, 0.6218], ["Y", 0.3991, 0.1674, 0.8844], ["O", 0.8419, 0.5108, 0.572], ["Y", 0.4395, 0.4828, 0.8275], ["Zn", 0.1136, 0.3614, 0.5524], ["O", 0.2538, 0.6524, 0.275], ["O", 0.3364, 0.1796, 0.6295], ["O", 0.3798, 0.6565, 0.5251], ["Zn", 0.8712, 0.922, 0.3829], ["O", 0.63, 0.6801, 0.842], ["Zn", 0.6303, 0.59, 0.6336], ["Y", 0.7394, 0.4964, 0.2906], ["O", 0.8359, 0.1171, 0.5085], ["O", 0.632, 0.1257, 0.3596], ["O", 0.0851, 0.581, 0.7945], ["O", 0.2421, 0.8517, 0.7495], ["O", 0.459, 0.557, 0.3184], ["O", 0.6252, 0.9863, 0.7834], ["O", 0.5114, 0.8206, 0.4219], ["Y", 0.2385, 0.655, 0.7246], ["O", 0.7884, 0.1302, 0.2285], ["O", 0.2702, 0.3567, 0.5765], ["Zn", 0.9956, 0.0306, 0.8275], ["O", 0.9524, 0.9887, 0.3042], ["O", 0.461, 0.4874, 0.4509], ["O", 0.9431, 0.6928, 0.8786], ["O", 0.9121, 0.4946, 0.6819], ["O", 0.7121, 0.7854, 0.7378], ["Zn", 0.759, 0.3815, 0.6349], ["Zn", 0.8403, 0.6252, 0.3903], ["O", 0.1264, 0.1955, 0.4588], ["Zn", 0.5947, 0.9795, 0.2313], ["O", 0.4642, 0.4548, 0.7411], ["Y", 0.9545, 0.0024, 0.4963], ["O", 0.1881, 0.0429, 0.8416], ["Zn", 0.0512, 0.2327, 0.7347], ["Zn", 0.5765, 0.7885, 0.5093], ["Y", 0.8264, 0.3402, 0.517], ["O", 0.1749, 0.6413, 0.6368], ["Y", 0.3124, 0.9848, 0.6687], ["O", 0.1927, 0.5792, 0.4003], ["O", 0.7605, 0.7349, 0.3592], ["O", 0.4046, 0.6727, 0.7787], ["O", 0.17, 0.1531, 0.7205], ["O", 0.8976, 0.6016, 0.4551], ["Y", 0.5953, 0.345, 0.745], ["O", 0.4489, 0.019, 0.2528], ["O", 0.2841, 0.8927, 0.345], ["O", 0.0415, 0.9206, 0.4148], ["O", 0.4112, 0.174, 0.4115], ["Zn", 0.5252, 0.6526, 0.7205], ["Zn", 0.4017, 0.4862, 0.5222], ["O", 0.5683, 0.522, 0.5621], ["O", 0.7571, 0.2674, 0.764], ["O", 0.0494, 0.3082, 0.3354], ["O", 0.2978, 0.8229, 0.8634], ["O", 0.2255, 0.3108, 0.2448], ["O", 0.3091, 0.1167, 0.5248], ["O", 0.7698, 0.6835, 0.2428], ["O", 0.5017, 0.7822, 0.2092], ["Zn", 0.9087, 0.463, 0.7567], ["O", 0.6471, 0.3807, 0.4975], ["Y", 0.5448, 0.6503, 0.3937], ["O", 0.0931, 0.8849, 0.6604], ["Zn", 0.7649, 0.8277, 0.2838], ["Zn", 0.5345, 0.0237, 0.5615], ["O", 0.1587, 0.4132, 0.701], ["O", 0.6646, 0.2095, 0.5922], ["O", 0.2554, 0.8319, 0.4667], ["O", 0.2465, 0.4698, 0.8591], ["Zn", 0.8573, 0.5016, 0.8568], ["Zn", 0.3302, 0.7942, 0.3973], ["O", 0.0707, 0.446, 0.4974], ["O", 0.9504, 0.318, 0.5934], ["Zn", 0.7456, 0.3285, 0.3785], ["Zn", 0.4035, 0.392, 0.2791], ["Zn", 0.2267, 0.6291, 0.4783], ["Y", 0.3995, 0.7401, 0.6109], ["Y", 0.8212, 0.0889, 0.5985], ["Zn", 0.2226, 0.1456, 0.4109], ["O", 0.5356, 0.0886, 0.8767], ["O", 0.4425, 0.2795, 0.8127], ["Y", 0.0838, 0.8906, 0.3335], ["Y", 0.5104, 0.2925, 0.5701], ["O", 0.2358, 0.1301, 0.3329], ["Zn", 0.7784, 0.7004, 0.7951], ["O", 0.5614, 0.0914, 0.4931], ["O", 0.4284, 0.8513, 0.6852], ["Y", 0.3263, 0.3558, 0.6719], ["O", 0.6125, 0.8989, 0.575], ["Y", 0.4489, 0.1346, 0.3244], ["Zn", 0.1113, 0.1885, 0.3022], ["Zn", 0.055, 0.3733, 0.8435], ["O", 0.9679, 0.6567, 0.3287], ["O", 0.0127, 0.8156, 0.5344], ["O", 0.5955, 0.3976, 0.6571], ["Zn", 0.4555, 0.6938, 0.2762], ["Zn", 0.3242, 0.8414, 0.274], ["Y", 0.0795, 0.5272, 0.3246], ["Zn", 0.761, 0.1115, 0.7328], ["O", 0.9948, 0.0582, 0.5782], ["Y", 0.6778, 0.0507, 0.4364], ["Y", 0.7373, 0.142, 0.8477], ["Y", 0.1143, 0.8152, 0.8176], ["Y", 0.9251, 0.9081, 0.6966], ["O", 0.8371, 0.2978, 0.4329], ["Y", 0.0442, 0.3172, 0.4244], ["O", 0.9757, 0.1942, 0.8037], ["O", 0.8874, 0.3553, 0.8736], ["Zn", 0.4521, 0.9528, 0.7545], ["Zn", 0.5357, 0.3623, 0.438], ["O", 0.8207, 0.9871, 0.868], ["O", 0.4427, 0.1223, 0.7325], ["O", 0.8181, 0.7316, 0.6395], ["H", 0.2264, 0.2637, 0.2132], ["H", 0.4193, 0.7527, 0.1879], ["H", 0.7723, 0.7018, 0.206], ["H", 0.8104, 0.2024, 0.2031], ["H", 0.9564, 0.7024, 0.9157], ["H", 0.5283, 0.4572, 0.9288], ["H", 0.7805, 0.903, 0.8882], ["H", 0.3923, 0.9031, 0.8707]]}, "structure_after_r2scan": {"lattice_angstrom": [[10.97, 0.0, 0.0], [-5.485, 9.5, 0.0], [0.0, 0.0, 25.716]], "sites_fractional": [["W", 0.1241, 0.5718, 0.054], ["S", 0.7913, 0.2395, 0.9926], ["S", 0.7911, 0.2381, 0.1149], ["W", 0.2904, 0.906, 0.0544], ["S", 0.9574, 0.5717, 0.9933], ["S", 0.9582, 0.5726, 0.1155], ["W", 0.1236, 0.0719, 0.0542], ["S", 0.7907, 0.739, 0.9928], ["S", 0.79, 0.7399, 0.1147], ["W", 0.2908, 0.4065, 0.0533], ["S", 0.9587, 0.0731, 0.9925], ["S", 0.9573, 0.0726, 0.115], ["W", 0.4581, 0.7399, 0.054], ["S", 0.1239, 0.4061, 0.9922], ["S", 0.1246, 0.4055, 0.1149], ["W", 0.458, 0.239, 0.0544], ["S", 0.1242, 0.9057, 0.9931], ["S", 0.1236, 0.9058, 0.1155], ["W", 0.6235, 0.5722, 0.0538], ["S", 0.2904, 0.2381, 0.993], ["S", 0.2909, 0.2399, 0.1147], ["W", 0.7913, 0.907, 0.0534], ["S", 0.4573, 0.5744, 0.993], ["S", 0.4569, 0.5714, 0.1146], ["W", 0.6242, 0.073, 0.0533], ["S", 0.2906, 0.7393, 0.993], ["S", 0.2902, 0.7388, 0.1148], ["W", 0.792, 0.4057, 0.0546], ["S", 0.4554, 0.0715, 0.9931], ["S", 0.4582, 0.0725, 0.1153], ["W", 0.9574, 0.7388, 0.0543], ["S", 0.6269, 0.405, 0.9941], ["S", 0.6247, 0.4063, 0.1155], ["W", 0.9582, 0.2392, 0.0536], ["S", 0.624, 0.9062, 0.9921], ["S", 0.6258, 0.9081, 0.1141], ["Zn", 0.2974, 0.6888, 0.8422], ["Y", 0.8285, 0.1513, 0.3185], ["Zn", 0.299, 0.171, 0.7721], ["Zn", 0.4, 0.0827, 0.4695], ["Zn", 0.0661, 0.4755, 0.6475], ["O", 0.5838, 0.833, 0.3087], ["Zn", 0.2293, 0.9367, 0.5445], ["Zn", 0.2085, 0.1707, 0.5838], ["O", 0.4879, 0.4315, 0.904], ["O", 0.6646, 0.4487, 0.3707], ["O", 0.8873, 0.1256, 0.6848], ["Zn", 0.6323, 0.8503, 0.8023], ["O", 0.3664, 0.9456, 0.5904], ["O", 0.848, 0.372, 0.3065], ["O", 0.5336, 0.3147, 0.274], ["O", 0.7681, 0.8376, 0.4827], ["O", 0.8701, 0.0831, 0.3974], ["O", 0.795, 0.5574, 0.7909], ["O", 0.4689, 0.6252, 0.6509], ["O", 0.9802, 0.9057, 0.7807], ["Zn", 0.0703, 0.7941, 0.4613], ["Y", 0.7732, 0.6395, 0.5163], ["Y", 0.0021, 0.7191, 0.6215], ["Y", 0.4171, 0.209, 0.8833], ["O", 0.8532, 0.5405, 0.5709], ["Y", 0.4512, 0.5194, 0.8262], ["Zn", 0.1291, 0.3915, 0.5515], ["O", 0.228, 0.6366, 0.2722], ["O", 0.3567, 0.2131, 0.632], ["O", 0.3892, 0.6768, 0.5274], ["Zn", 0.8417, 0.9005, 0.4077], ["O", 0.6467, 0.7122, 0.8426], ["Zn", 0.6456, 0.6178, 0.6342], ["Y", 0.7385, 0.4919, 0.2893], ["O", 0.8724, 0.1569, 0.5068], ["O", 0.6341, 0.1243, 0.3605], ["O", 0.0987, 0.6111, 0.7959], ["O", 0.2577, 0.8828, 0.751], ["O", 0.4252, 0.5199, 0.3185], ["O", 0.6389, 0.0205, 0.7858], ["O", 0.5248, 0.8457, 0.4309], ["Y", 0.2538, 0.6876, 0.7246], ["O", 0.7636, 0.0872, 0.2357], ["O", 0.2817, 0.3815, 0.577], ["Zn", 0.0115, 0.0675, 0.8264], ["O", 0.939, 0.9958, 0.3026], ["O", 0.4783, 0.5218, 0.4505], ["O", 0.9608, 0.726, 0.8788], ["O", 0.9313, 0.528, 0.6812], ["O", 0.7284, 0.8227, 0.7385], ["Zn", 0.7792, 0.4117, 0.6344], ["Zn", 0.832, 0.6249, 0.3921], ["O", 0.1425, 0.2017, 0.46], ["Zn", 0.5724, 0.9352, 0.2452], ["O", 0.4801, 0.4892, 0.7403], ["Y", 0.9814, 0.0233, 0.5053], ["O", 0.2061, 0.0796, 0.842], ["Zn", 0.0631, 0.2681, 0.7337], ["Zn", 0.5829, 0.8117, 0.5056], ["Y", 0.8432, 0.3778, 0.5132], ["O", 0.193, 0.6782, 0.6368], ["Y", 0.3281, 0.0148, 0.6694], ["O", 0.2399, 0.616, 0.398], ["O", 0.7424, 0.7338, 0.3679], ["O", 0.4194, 0.7045, 0.7795], ["O", 0.1834, 0.1886, 0.7205], ["O", 0.9076, 0.6145, 0.4562], ["Y", 0.6111, 0.3782, 0.7447], ["O", 0.4388, 0.9984, 0.2554], ["O", 0.2712, 0.8959, 0.3472], ["O", 0.0401, 0.9276, 0.4166], ["O", 0.4181, 0.1914, 0.4093], ["Zn", 0.5436, 0.6883, 0.7193], ["Zn", 0.4154, 0.5104, 0.5226], ["O", 0.5812, 0.547, 0.563], ["O", 0.7729, 0.3017, 0.7653], ["O", 0.0548, 0.3153, 0.3398], ["O", 0.3138, 0.8604, 0.8657], ["O", 0.2196, 0.3, 0.2414], ["O", 0.3228, 0.1411, 0.5283], ["O", 0.7535, 0.6823, 0.2494], ["O", 0.4939, 0.7501, 0.2088], ["Zn", 0.9246, 0.4975, 0.7553], ["O", 0.6537, 0.4072, 0.4958], ["Y", 0.509, 0.6589, 0.3851], ["O", 0.1084, 0.9154, 0.6614], ["Zn", 0.7523, 0.8244, 0.2962], ["Zn", 0.5505, 0.0533, 0.5613], ["O", 0.1754, 0.4488, 0.7006], ["O", 0.6836, 0.2389, 0.5918], ["O", 0.2679, 0.8591, 0.47], ["O", 0.2617, 0.5077, 0.8603], ["Zn", 0.8804, 0.5364, 0.8545], ["Zn", 0.3476, 0.831, 0.4017], ["O", 0.0852, 0.4666, 0.4928], ["O", 0.9671, 0.3552, 0.5916], ["Zn", 0.7411, 0.3285, 0.3765], ["Zn", 0.3919, 0.3601, 0.2806], ["Zn", 0.2474, 0.6468, 0.4757], ["Y", 0.4174, 0.7719, 0.6107], ["Y", 0.8366, 0.1262, 0.598], ["Zn", 0.2237, 0.1475, 0.4077], ["O", 0.559, 0.1364, 0.8788], ["O", 0.459, 0.3186, 0.8123], ["Y", 0.065, 0.8969, 0.3345], ["Y", 0.5282, 0.32, 0.5714], ["O", 0.2345, 0.1327, 0.33], ["Zn", 0.7953, 0.7352, 0.7939], ["O", 0.5813, 0.1289, 0.4938], ["O", 0.4451, 0.8819, 0.6867], ["Y", 0.3398, 0.3884, 0.672], ["O", 0.6307, 0.9302, 0.5712], ["Y", 0.4472, 0.1259, 0.3246], ["Zn", 0.1067, 0.1914, 0.3016], ["Zn", 0.0712, 0.4134, 0.8413], ["O", 0.9603, 0.6618, 0.3304], ["O", 0.0279, 0.8407, 0.5355], ["O", 0.6149, 0.4268, 0.6572], ["Zn", 0.4139, 0.6447, 0.2718], ["Zn", 0.3044, 0.8263, 0.2799], ["Y", 0.078, 0.5339, 0.3315], ["Zn", 0.7729, 0.1439, 0.7337], ["O", 0.01, 0.0847, 0.5863], ["Y", 0.6931, 0.0729, 0.4405], ["Y", 0.7569, 0.1785, 0.8486], ["Y", 0.1308, 0.8535, 0.8183], ["Y", 0.9416, 0.9448, 0.6951], ["O", 0.8475, 0.3165, 0.4301], ["Y", 0.0426, 0.3076, 0.4288], ["O", 0.9907, 0.2304, 0.8035], ["O", 0.905, 0.3902, 0.8764], ["Zn", 0.4673, 0.9855, 0.7558], ["Zn", 0.5385, 0.3851, 0.4353], ["O", 0.838, 0.0212, 0.8689], ["O", 0.4565, 0.1539, 0.7338], ["O", 0.8322, 0.7625, 0.641], ["H", 0.2121, 0.2425, 0.2119], ["H", 0.4169, 0.7342, 0.1861], ["H", 0.7228, 0.6921, 0.2154], ["H", 0.77, 0.1544, 0.2102], ["H", 0.9621, 0.7393, 0.9157], ["H", 0.5749, 0.5109, 0.9156], ["H", 0.7918, 0.9283, 0.8843], ["H", 0.4092, 0.9399, 0.8712]]}, "definitions": "The barrier for holes is the channel's valence edge less the insulator's, and that for electrons is the insulator's conduction edge less the channel's. By our own rule, the glass's valence edge passes over one filled level for every 20 anions, which in oxides usually puts it 0.2 to 0.7 eV under the highest, and with nitrogen can put it further. Its conduction edge passes over up to as many empty levels that are spread over fewer than ten atoms.", "run_times": ["r²SCAN and HSE06 on the channel in our DFT code, 2 runs (3 to 12 atoms): 22 to 28 s each on 16 vCPUs (AMD EPYC, Intel Xeon).", "melt, quench and vibrations of the glass with PET-MAD, 6 runs (121 atoms): 2,053 to 3,051 s each on 4 vCPUs (AMD EPYC).", "r²SCAN relaxation of the glass in our DFT code, 6 runs (121 atoms): 161 to 612 s each on 16 vCPUs (AMD EPYC).", "levels of the glass in our DFT code, once with HSE06 and twice with dielectric-dependent PBE0, 6 runs (121 atoms): 383 to 697 s each on 16 vCPUs (AMD EPYC, Intel Xeon).", "melt and quench of the film with PET-MAD, 16 runs (144 atoms): 1,755 to 3,097 s each on 4 vCPUs (AMD EPYC, Intel Xeon).", "relaxation of the sheet on the film with PET-MAD and D3, 16 runs (180 atoms): 437 to 647 s each on 4 vCPUs (AMD EPYC, Intel Xeon).", "r²SCAN+rVV10 relaxation of the stack in our DFT code, 16 runs (180 atoms): 72 to 144 s each on 16 vCPUs (AMD EPYC, Intel Xeon)."]}